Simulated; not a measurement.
{"formula": "PbSO4", "space_group": "Pnma", "property": "relaxed structure and ground state", "method": {"name": "BEEF-vdW", "program": "VASP 6.6.1", "in_general": "The crystal is relaxed with density functional theory in VASP, a plane-wave PAW code, using BEEF-vdW, a nonlocal van der Waals functional that was trained on molecules, solids and surfaces, with spin. DFT starts from a learned potential's guess (PET-MAD or PET-OMat) where that lies near the starting structure, and from the starting structure too where the guess goes far. A few collinear magnetic orders are tried wherever a moment survives, and the relaxation keeps the starting symmetry unless such an order lowers it. All this is at 0 K, for perfectly ordered crystals, without zero-point energy, spin–orbit coupling or a Hubbard U. VASP gives the energies, forces and stresses, and our own optimiser moves the atoms and the cell, with the stress corrected for the finite cutoff.", "caveats": ["Spin–orbit coupling, which is left out, may narrow this gap. In our tests on 186 insulators with lead, pooled over methods from PBE and r²SCAN to hybrids and G₀W₀, it took 0.3 eV off the gap in the median, and up to 1.4."]}, "values": {"volume_Å3_per_atom": 14.23, "density_g_per_cm3": 5.9, "formation_energy_eV_per_atom": -1.44, "band_gap_eV": 4.09, "least_direct_gap_eV": 4.26, "magnetic_order": "none"}, "structure": {"cell": {"a": 8.595, "b": 5.56, "c": 7.147}, "sites": [["Pb", "4c", 0.1943, 0.25, 0.1728], ["S", "4c", 0.0637, 0.25, 0.6805], ["O", "4c", 0.1934, 0.25, 0.5414], ["O", "4c", 0.4091, 0.25, 0.9077], ["O", "8d", 0.0803, 0.0303, 0.8025]], "relaxed_in": "BEEF-vdW", "starting_structure": "a measured one from the Crystallography Open Database", "before_relaxation": {"space_group": "Pnma", "cell": {"a": 8.48, "b": 5.398, "c": 6.958}, "sites": [["Pb", "4c", 0.1878, 0.25, 0.1672], ["S", "4c", 0.0638, 0.25, 0.6837], ["O", "4c", 0.1928, 0.25, 0.5474], ["O", "4c", 0.4079, 0.25, 0.9047], ["O", "8d", 0.0809, 0.0253, 0.809]]}}, "measured": ["Measured at an unlisted temperature: a = 8.480 Å, b = 5.398 Å and c = 6.958 Å (Antao, American Mineralogist, 2012; COD 9015524). The relaxed volume is 7.2% larger. In the measured cell, the relaxed fractional coordinates put every atom within 0.07 Å of its measured place."], "notes_on_the_results": {"notes": ["Relaxed PbSO₄: space group Pnma, 24 atoms in the primitive cell, 14.23 Å³ per atom, 5.90 g/cm³", "Neighbours: Pb has 10 O at 2.63 to 3.09 Å [2 more O at 3.37 Å]. S has 4 O (1 at 1.47, 1 at 1.49 and 2 at 1.51 Å). O1 has 1 S at 1.49 Å and 3 Pb (1 at 2.63 and 2 at 3.09 Å). O2 has 1 S at 1.47 Å and 1 Pb at 2.65 Å (S–O–Pb 160°). O3 has 1 S at 1.51 Å and 3 Pb (1 at 2.65, 1 at 2.83 and 1 at 3.08 Å).", "Formation energy: −1.440 eV per atom, from fcc Pb (space group Fm-3m), orthorhombic S₈ (space group Fddd) and O₂ molecules.", "Magnetism: no moments survive from a start with parallel spins.", "Band gap (BEEF-vdW): 4.09 eV, indirect, from a point near k = (0, 0.28, 0) to the zone-boundary point k = (0, 0.5, 0.5). The least direct gap is 4.26 eV, at the zone-boundary point k = (0, 0.5, 0.5). Spin–orbit coupling, which is left out, may narrow this gap. In our tests on 186 insulators with lead, pooled over methods from PBE and r²SCAN to hybrids and G₀W₀, it took 0.3 eV off the gap in the median, and up to 1.4. Here k is in the reciprocal axes of the conventional cell."]}, "run_times": {"this_calculation": ["VASP, BEEF-vdW single point (24 atoms, 16 k-points, spin-polarised, light settings): 80 s on 32 vCPUs (Intel Xeon).", "The learned potential PET-OMat, finite-difference Hessian to precondition DFT's relaxation, 2 runs (24 atoms): 10 to 11 s each on 4 vCPUs (Intel Xeon).", "VASP, BEEF-vdW relaxation, 2 runs (24 atoms): 6.7 min (72 k-points, 3 steps) and 9.9 min (16 k-points, 6 steps) on 32 vCPUs.", "VASP, BEEF-vdW single point with band energies (24 atoms, 36 k-points, bands at 80 k-points): 4.1 min on 32 vCPUs (Intel Xeon).", "Together these used 12 vCPU-hours."]}}